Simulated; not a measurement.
{"fragment": "SiH2CH3", "formula": "SiCH5", "face": "W(110)", "about": "Part of a network of reactions for the thermal atomic layer deposition of W on itself. The slab was cut from the crystal at rev-vdW-DF2's lattice (a = 3.172 Å), and is 6.7 Å thick, with its lowest 50% of atoms held. In rev-vdW-DF2's tests of this slab with Cl, CO and an adatom, a finer k-mesh than the energies' moved an energy of adsorption by up to 0.04 eV (2.1%), a wider cell (where the site was the same) by 0.010 eV (0.5%), and more held layers by 0.02 eV (0.8%), where the percentages are of those energies' mean size.", "method": "Plane-wave PAW DFT. rev-vdW-DF2 made the structures and vibrations, from starts that learned potentials proposed, and r²SCAN+rVV10, optB88-vdW and RPBE are single points on those structures. optB88-vdW is close kin to rev-vdW-DF2, so their agreement shows little, and RPBE has no dispersion, so it binds large fragments too weakly. A star marks what is adsorbed. Each fragment is alone in its cell on a clean face, where a film that grows is crowded and rough. Energies are electronic, with no zero-point energy unless they say so. The slab is W64, with its lowest 32 atoms held, in a cell of 1.14 nm² by 25 Å, with a dipole correction. Its k-mesh is 3×3 for structures and 3×3 for energies, which are extrapolated from a Gaussian smearing of 0.2 eV. Each energy had a search for lower electronic states. rev-vdW-DF2's also tested for a magnet, and the other methods have spin only where it found one. Free molecules and solids were relaxed in rev-vdW-DF2 too, in cells and meshes of their own, and each method has one cutoff for them and the slab. Atoms count as bonded within 1.22 times the sum of their covalent radii plus 0.1 Å, and hollows of different stacking aren't told apart. Wavenumbers are with the slab held still, so by the reduced mass the stretch of a bond to one of its atoms is too low, by up to about half where that atom is much the lighter.", "search": "The learned potential PET-MAD relaxed 40 starts, which were made by docking it at random sites. It then tried 16 changes to the lowest. Another learned potential relaxed 96 more starts. DFT relaxed 3 of the proposed structures.", "known_errors": ["Against 9 binding energies of H, O and small molecules on Ru, Rh and Ir, derived from measurements, the mean absolute error was 0.33 eV (29% of the mean size) in rev-vdW-DF2, 0.49 (43%) in r²SCAN+rVV10, 0.33 (29%) in optB88-vdW and 0.29 (25%) in RPBE. In rev-vdW-DF2, all of them were too strong. RPBE's error is mostly that of NH₃ and two alkanes, which it binds too weakly or not at all. In rev-vdW-DF2, 7 differences between them of over 0.2 eV (0.61 on average) were 25% off, and 100% had the right sign. So rev-vdW-DF2 missed our pass mark (0.2 eV and 25%, with differences under 50% off and 85% right in sign). Trends between faces are barely tested. No measured case had a halogen, a precursor or a large ligand, or was on Mo or a compound.", "A random 75 early fragments were searched again, about three times as hard and from another seed. In rev-vdW-DF2 that found a state over 0.1 eV lower (3% of a mean formation energy) in 6 of them, by at most 0.8 eV. The larger ones among them had had about 50 to 65 starts on PET-MAD, where later ones have 112."], "first_starts_that_became_something_else_on_PET-MAD": {"SiCH3* + 2 H*": 9, "SiHCH3* + H*": 1}, "formation_energy_eV": {"reaction": "CH4(g) + SiH4(g) → SiH2CH3* + 1.5 H2(g)", "rev-vdW-DF2": -2.22, "r²SCAN+rVV10": -2.58, "optB88-vdW": -2.04, "RPBE": -1.56, "range": "1.02 eV, 49% of their mean size (0.54 eV without RPBE)", "signs": "agree"}, "in_rev-vdW-DF2": {"bonded": "Si to 3 W; H to 1 W (×2)", "bonds_to_the_slab_Å": {"Si5–W(s)": [2.51, 2.56, 2.58], "H6–W(s)": [1.84], "H7–W(s)": [1.83]}, "own_bonds_Å": {"C1–H2": 1.1, "C1–H3": 1.1, "C1–H4": 1.1, "C1–Si5": 1.88, "Si5–H6": 1.72, "Si5–H7": 1.78}, "bader_charge_e": -0.44, "bader_charges_e": {"C1": -0.71, "H2": 0.03, "H3": 0.03, "H4": 0.03, "Si5": 1.21, "H6": -0.55, "H7": -0.5}, "work_function_eV": {"clean": 5.02, "with_it": 4.6}, "d_band_centre_of_the_bonded_atoms_when_clean_eV": 0.0, "largest_move_of_a_slab_atom_Å": 0.11, "wavenumbers_cm-1": "99 105 135 205 218 283 400 536 707 748 756 861 1075 1223 1395 1399 1557 1567 2944 3030 3035", "poses_and_their_eV_above_it_on_the_structures_mesh": [["Si to 3 W; H to 1 W (×2)", 0.0], ["Si to 3 W; H to 1 W (×2)", 0.04]], "structure_Å": "C1 0.00 0.00 3.76; H2 -0.90 -0.35 4.29; H3 0.85 -0.65 4.02; H4 0.23 1.03 4.08; Si5 -0.26 -0.04 1.90; H6 -0.89 -1.63 1.87; H7 -1.81 0.84 1.92; W(s) 1.04 0.97 0.00; W(s) -0.84 -1.69 0.04; W(s) -1.80 0.98 0.09"}, "run_times": ["a search for a fragment's poses with the learned potential PET-MAD (71 atoms): 151 s on 16 vCPUs (Intel Xeon).", "relaxations with a learned potential, and not DFT (71 atoms): 16 s on one shared H100.", "rev-vdW-DF2 relaxation of a slab, 4 runs (64 to 71 atoms): 78 to 251 s each on 16 vCPUs (AMD EPYC, Intel Xeon).", "rev-vdW-DF2 single point on a slab, with a search for lower electronic states, 3 runs (64 to 71 atoms): 122 to 514 s each on 16 vCPUs (AMD EPYC, Intel Xeon).", "r²SCAN+rVV10 single point on a slab, with a search for lower electronic states, 2 runs (64 to 71 atoms): 151 to 172 s each on 16 vCPUs (AMD EPYC).", "optB88-vdW single point on a slab, with a search for lower electronic states, 2 runs (64 to 71 atoms): 45 to 83 s each on 16 vCPUs (AMD EPYC, Intel Xeon).", "RPBE single point on a slab, with a search for lower electronic states, 2 runs (64 to 71 atoms): 29 to 87 s each on 16 vCPUs (AMD EPYC, Intel Xeon).", "rev-vdW-DF2 force constants of an adsorbate by finite differences in the DFT code, 2 runs (71 atoms): 887 to 5,423 s each on 16 vCPUs (Intel Xeon)."]}